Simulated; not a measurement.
{"formula": "C12H12Cu2O4S4", "space_group": "P2_1/c", "property": "effective masses", "method": {"name": "r²SCAN+rVV10 without spin–orbit coupling or phonons, as the bare bands' conductivity masses, averaged over each edge's carriers at 300 K", "program": "The DFT code and BoltzTraP2 26.3.1"}, "notes": ["A carrier's mass is the harmonic mean over directions.", "The distance to the next band is the least at one k-point, among the states within 0.1 eV of the edge.", "A density-of-states mass gives the effective density of states at 300 K, and can lie under the conductivity mass where a band isn't parabolic.", "Coordinates of k are in the reciprocal axes of the conventional cell.", "The remaining notes are on the crystal's structure and ground state.", "r²SCAN binds monovalent Cu in oxides too weakly against divalent Cu and the metal, by about 0.1 eV for each Cu atom in our test against measurement. So it makes Cu₂O unstable against CuO and Cu, though the real one is stable.", "r²SCAN+rVV10 puts Cu's and Ag's filled d levels too high, so such a compound's gap is typically 0.6 to 1.1 eV too narrow, and can close."], "caution": "Some of these results are doubtful; see the notes after them.", "values": {"electron_mass_mₑ": 4.4, "electron_masses_by_direction_mₑ": {"at 9° from c": 2.8, "along b": 4.1, "at 9° from the normal to the bc plane": 12}, "electron_density_of_states_mass_mₑ": 5.8, "effective_density_of_conduction_states_at_300_K_per_cm3": 3.5e+20, "conduction_bottom_at": "zone-boundary point k = (0.5, 0, 0)", "distance_to_the_next_conduction_band_eV": 0.0, "hole_mass_mₑ": 25, "hole_masses_by_direction_mₑ": {"at 9° from a": 20, "across that direction": 28}, "hole_density_of_states_mass_mₑ": 15, "effective_density_of_valence_states_at_300_K_per_cm3": 1.4e+21, "valence_top_at": "near k = (0.13, 0.01, −0.52)", "distance_to_the_next_valence_band_eV": 0.0}, "structure": {"cell": {"a": 6.718, "b": 12.681, "c": 9.897, "beta": 112.32}, "sites": [["Cu", "4e", 0.0333, 0.2007, 0.0874], ["H", "4e", 0.0138, 0.0339, 0.6215], ["H", "4e", 0.0744, 0.6053, 0.1352], ["H", "4e", 0.1944, 0.064, 0.4149], ["H", "4e", 0.2547, 0.7213, 0.7613], ["H", "4e", 0.3555, 0.6153, 0.8859], ["H", "4e", 0.4621, 0.213, 0.6265], ["C", "4e", 0.0278, 0.0436, 0.3501], ["C", "4e", 0.2132, 0.1707, 0.8481], ["C", "4e", 0.2795, 0.5199, 0.4284], ["C", "4e", 0.3602, 0.0817, 0.9282], ["C", "4e", 0.3748, 0.6987, 0.8667], ["C", "4e", 0.4197, 0.602, 0.5003], ["O", "4e", 0.127, 0.2263, 0.9153], ["O", "4e", 0.1926, 0.1824, 0.7169], ["S", "4e", -0.0041, 0.541, 0.3394], ["S", "4e", 0.3256, 0.7322, 0.5116]], "relaxed_in": "r²SCAN+rVV10", "starting_structure": "a measured one from the Crystallography Open Database"}, "ground_state": {"method": "r²SCAN+rVV10", "program": "dft", "energy_above_hull_meV_per_atom": 230, "magnetic_order": "none"}, "notes_on_the_results": {"notes": ["The gap of these bands, 1.71 eV, is well under HSE06's with spin–orbit coupling, 2.86, so their edges may be other states than the real ones, or have other shapes."], "on_the_method": {"known_error": "We have no test on bands as narrow as its electrons' and holes', whose masses depend strongly on the functional, and whose real carriers often hop as small polarons."}}, "run_times": {"this_property": ["r²SCAN+rVV10 single point with band energies, 6 runs (68 atoms, 12 k-points): from 8 s (bands at 2 k-points) to 98 s (bands at 320 k-points) on 16 vCPUs (AMD EPYC), summing to 5.5 min.", "BoltzTraP2, band interpolation and Boltzmann transport (68 atoms, 12 bands, 298 irreducible k-points): 6 s on 4 vCPUs (Intel Xeon).", "Together these used 89 vCPU-minutes."]}}